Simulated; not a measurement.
{"formula": "LaNbO4", "space_group": "C2/c", "property": "point defect", "of": {"defect": "interstitial H"}, "method": {"name": "r²SCAN supercell at one k-point, searched from several starting structures in PBEsol, corrected for its size, and set against HSE06's band edges", "program": "VASP 6.6.1, with our DFT code for the band edges and the permittivity, and pydefect 0.10.1 for the correction", "known_error": "Hydrogen's levels were 0.07 eV from measured ones on average in eight semiconductors, though in wide gaps it came out deep where a shallow state is also seen; formation energies were 0.5 eV off for Schottky and Frenkel pairs, nearly all in halides, and a like calculation of neutral oxygen vacancies was 0.8 eV off."}, "notes": ["Charges from +1 to −1 were calculated, in a supercell of 60 atoms whose images lie 10.3 Å apart. There, at one mean-value k-point, away from Γ, VASP relaxed twelve defect structures with PBEsol, and then, with r²SCAN, the best at each charge that the defect held. A relaxation stops, often at its first step in the second functional, once it is predicted to gain under 4 meV more in the first or 8 meV in the second, and that gain is counted. One that runs out of steps may have up to 50 meV left. The size correction (after Kumagai and Oba) uses a static permittivity of 14 to 41 by axis.", "Only its likeliest places were calculated, so a lower one may have been missed. Only the nearest neighbours are listed, so longer bonds may be left out. In such a compound of Nb, HSE06's gap may be too wide as well as too narrow, and the levels' depths err with it. The edges' error also passes into the formation energies of charged states, and of those with a shallow or localised carrier.", "The remaining notes are on the crystal's structure and ground state.", "In a wide-gap oxide of Ti, V, Nb, Ta, Mo or W, the gap in r²SCAN is typically 0 to 15% below the measured edge of absorption, by our tests."], "caution": "Some of these results are doubtful; see the notes after them.", "values": {"host_band_gap_eV": 5.37, "stable_charges": [1, -1], "transition_levels": [{"charges": "+1/-1", "above_valence_band_eV": 3.94, "below_conduction_band_eV": 1.43}], "formation_energy_with_fermi_level_at_valence_band_top_eV": {"+1": -2.21, "0": 2.07, "-1": 5.65}, "formation_energy_with_fermi_level_in_mid_gap_eV": 0.47, "growth_for_these_energies": {"favours_the_defect": "most", "chemical_potentials_from_elements_at_0_K_eV": {"H": -0.71}, "in_equilibrium_with": ["H₂ gas at 1000 K and 1 bar"]}, "capture_of_a_carrier": {"charge_before": -1, "captures": "hole", "zero_phonon_line_eV": 3.59, "relaxation_energy_eV": 2.5, "mean_phonon_energy_meV": null, "huang_rhys_factor": null, "classical_barrier_to_nonradiative_capture_eV": null, "emission_peak_if_radiative_eV": 1.09, "emission_width_at_300_K_eV": 0.91}}, "structure": {"cell": {"a": 7.401, "b": 11.563, "c": 5.241, "beta": 131.53}, "sites": [["La", "4e", 0, 0.1287, 0.25], ["Nb", "4e", 0, 0.6069, 0.25], ["O", "8f", 0.1497, 0.2949, 0.6602], ["O", "8f", 0.2386, 0.4665, 0.179]], "relaxed_in": "r²SCAN", "starting_structure": "a measured one from the Crystallography Open Database"}, "ground_state": {"method": "r²SCAN", "program": "our DFT code", "energy_above_hull_meV_per_atom": 0, "magnetic_order": "none"}, "notes_on_the_results": {"notes": ["Aligned by the mean electrostatic potential, HSE06's valence-band top lies 0.69 eV below r²SCAN's, and its conduction-band bottom 0.39 eV above r²SCAN's, whose gap is 4.29 eV with the supercell's settings. Unless it is said below, a deep level stays put while those edges move, so its depth changes by that edge's shift.", "The level (+1/−1) takes more than one electron at once (negative U), and there the charge 0 lies 0.35 eV higher.", "At a charge of +1, it has 1 O at 1.01 Å. At a charge of −1, it has 1 Nb at 1.88 Å, 2 O at 2.17 to 2.24 Å and 1 La at 2.36 Å.", "At a charge of −1 the defect can capture a hole from the valence-band top, which frees 3.59 eV. The atoms then rearrange, by 7.0 amu^½ Å in mass-weighted distance, and give 2.50 eV to phonons, so the emission peaks at 1.09 eV. Of that relaxation, 0.34 eV is the correction for the cell's size, mostly for the ions' polarisation beyond it. The motion and its forces are only those within the cell. An atom moves by 1.5 Å or more, so that distance is too long if a like site lies nearer. By the forces that set off that motion, the phonons' mean energy is 36 meV, and so the Huang–Rhys factor is 69. That makes the band 0.71 eV wide at half its height in the cold, and 0.91 eV at 300 K. The two states' parabolas cross 0.12 eV up, which is the classical barrier to capture without light. Any error in HSE06's gap passes into these energies. This capture is at the level (0/−1), 3.59 eV above the valence-band top and 1.78 eV below the conduction-band bottom. That isn't among the levels above, since the state at a charge of 0 misses being stable by 0.35 eV where it comes nearest. In that state, with one unpaired electron and 83% of the atoms' spin on one Nb, it has 1 O at 1.00 Å. One pair of parabolas doesn't describe so long a move, so the phonons' energy, the Huang–Rhys factor and the barrier can't be trusted. The hole is taken from its band's edge, though by this method it first traps itself in this crystal, by 0.47 eV, which would lower the zero-phonon line by as much. In our tests in GaN, this method's emission peaks were 0.15 to 0.9 eV too low.", "H₂ is taken as no richer than at 1000 K and 1 bar, and all else is at 0 K. Steam and hydrogen's other gaseous compounds are counted only as solids at 0 K, so in a crystal that hydrogen reduces easily the true formation energy is higher. With the Fermi level less than 2.21 eV above the valence-band top its energy is below zero, so it would form until it had pushed the Fermi level back."]}, "run_times": {"this_property": ["Our DFT code, r²SCAN single point (12 atoms, 60 k-points): 9 s on 4 vCPUs (AMD EPYC).", "Our DFT code, HSE06 single point with band energies (12 atoms, 32 k-points, bands at 6 k-points): 83 s on 16 vCPUs (AMD EPYC).", "Our DFT code, r²SCAN single point with band energies (12 atoms, 128 k-points, bands at 4 k-points): 12 s on 4 vCPUs (AMD EPYC).", "Our DFT code, r²SCAN DFPT Γ-point phonons, permittivity and Born charges with their ground state (12 atoms, 60 k-points, further k-points of its own for the field's response): 13 s on 16 vCPUs (AMD EPYC).", "Our DFT code, r²SCAN DFPT Γ-point phonons with their ground state (12 atoms, 224 k-points): 48 s on 16 vCPUs (Intel Xeon).", "pydefect, finite-size charge corrections, 13 runs: 2 to 3 s each on 4 vCPUs (AMD EPYC), summing to 27 s.", "Its runs, timed or not, include those on the perfect crystal, and any on an element, but not those behind its hull of competing phases."]}}